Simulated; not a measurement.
{"material": "Pm-3m Ba₃SnO(100) on I4/mmm Gd₂BiO₂(001)", "family": "joints between two conductors", "design": {"substrate": "Gd2BiO2", "film": "Ba3SnO", "fit": 1}, "method": "One abrupt interface between two stoichiometric slabs in vacuum, at 0 K, with the film strained to the substrate. Indices are on the axes of each space group's standard setting. Each crystal was relaxed beforehand in r²SCAN+rVV10 in VASP. The learned potential PET-MAD ranked its faces and endings, and with D3 chose the arrangement, and but for magnetic metals and some other magnets set the film's thinning and inner displacements and each slab's far face, which DFT holds as they are. r²SCAN+rVV10 in our DFT code (PAW, 480 eV, dipole correction) relaxed up to 6 Å on each side of the interface, and the same atoms of each slab alone, for up to three pairs of endings. The values are those of the pair with the highest work of separation less the cost of its two cuts, which is the potential's less what the bare slabs gain in DFT.", "check_against_measurements": {"summary": "The works were compared with published values for 30 pairs. The 6 pairs of solid elements, whose values rest on estimated surface energies, were 0.27 J/m² off (root mean square), but the 24 of a metal on a carbide, nitride or boride, mostly measured as liquid drops and then raised by 28% (the median by which the solid metals' calculated surface energies exceed their liquids' measured surface tensions), were 1.3 J/m² too high on average, and their differences hardly beat predicting none (1.15 against 1.26 J/m²). The work functions of 41 faces, nearly all of elements, were 0.31 eV off, and 0.11 eV too low on average. Works between other compounds, and the distance, are unchecked. About a fifth of the library was added after this comparison: most of its magnets, ordered alloys and semimetals, every crystal of over 24 atoms, and those with Pr, Nd or a noble gas.", "properties": {"work of separation": {"bar": "missed, with an error in a change of 1.18 J/m², against a bar of 0.45 and 1.44 for predicting no change", "least_change_taken_as_resolved": "1.45 J/m²"}, "contact potential": {"bar": "missed, with an error in a change of 0.41 eV, against a bar of 0.30 and 0.82 for predicting no change", "least_change_taken_as_resolved": "0.45 eV"}}}, "known_limit": "Where our DFT code holds a lanthanide's 4f shell in the core, it uses pslibrary's PAW files with an added f projector. That projector was set by agreement with VASP, so a repeat in VASP isn't wholly independent.", "warnings": ["The 4f electrons of Gd are held in the core, as for a trivalent atom, by pslibrary's PAW files with an added f projector that was set by agreement with VASP.", "Nothing tests how far the two crystals would react in time, or whether this interface could be grown. Other faces, endings or oxygen contents can give very different values."], "caution": "Some of these results are doubtful; see the notes after them.", "substrate": {"formula": "Gd2BiO2", "space_group": "I4/mmm", "lattice_lengths_A": [3.882, 3.882, 13.511], "face": "(001)", "cells_in_the_ending": 1, "outer_planes_before_relaxing": "Bi, Gd at 2.3 Å", "on_the_relaxed_bare_face": "each element's outermost atom lies at a depth of 0.0 Å for Bi, 2.5 Å for Gd and 3.6 Å for O", "bare_work_function_eV": 5.06}, "film": {"formula": "Ba3SnO", "space_group": "Pm-3m", "lattice_lengths_A": [5.438, 5.438, 5.438], "face": "(100)", "cells_in_the_ending": 1, "outer_planes_before_relaxing": "Ba₂O, BaSn at 2.7 Å", "on_the_relaxed_bare_face": "each element's outermost atom lies at a depth of 0.0 Å for Ba, 0.2 Å for O and 2.6 Å for Sn", "note": "The lattice lengths are the unstrained crystal's, and the bare levels the strained film's.", "bare_work_function_eV": 2.62}, "fit": "1 cell of Ba₃SnO(100) on 2 of Gd₂BiO₂(001), with [001] along [1-10], in 30.1 Å² and 35 atoms; the film is strained by +1.0% and +1.0% in the plane and −0.5% along its normal", "values": {"work_of_separation_J_per_m2": 1.81, "shortest_distance_across_A": 3.42, "contact_potential_eV": -2.44}, "standard_errors": {}, "definitions": {"work_of_separation_J_per_m2": "The energy to part the interface into two relaxed slabs, with the film still strained.", "shortest_distance_across_A": "The shortest distance between an atom of the substrate and one of the film.", "contact_potential_eV": "The film's work function less the substrate's, on the bare faces that join."}, "search": ["the learned potential PET-MAD, with D3's dispersion, relaxed 32 placings of 4 pairs of endings, and has a work of separation of 1.60 J/m² for this one", "Gd₂BiO₂ ends, before relaxing and in one cell of its face, in Bi, Gd at 2.3 Å", "Ba₃SnO ends, before relaxing and in one cell of its face, in Ba₂O, BaSn at 2.7 Å", "the potential has no spin, and was given Y in place of Gd"], "other_endings": ["in the same DFT with Gd₂BiO₂ ending in Gd, O₂ at 1.1 Å, Gd at 2.3 Å and Ba₃SnO ending in BaSn, Ba₂O at 2.7 Å, which ranks 0.44 J/m² behind: contact potential −1.00 eV and work of separation 1.44 J/m², with a bare work function of 3.99 eV for Gd₂BiO₂, a bare work function of 2.98 eV for Ba₃SnO and Sn–Gd nearest across (its joined cell's furthest atom, of Gd, moved 0.18 Å)", "in the same DFT with Ba₃SnO ending in BaSn, Ba₂O at 2.7 Å, which ranks 0.67 J/m² behind: contact potential −2.08 eV and work of separation 1.14 J/m², with a bare work function of 2.98 eV for Ba₃SnO and Sn–Bi nearest across (its joined cell's furthest atom, of Bi, moved 0.54 Å)"], "bonding": "shortest distance across 3.42 Å (O–Bi, the film's atom first); contacts within 1.17 times their covalent radii and 0.7 Å of both atoms' shortest: Ba–Bi 26.5 per nm² at 3.74–4.06 Å", "structure": {"cell_A": [[3.882, 3.882, 0.0], [-3.882, 3.882, 0.0], [0.0, 0.0, 40.96]], "symbols": "Gd O O Gd Bi Gd O O Gd Bi Gd O O Gd Bi Gd O O Gd Bi Ba Sn Ba Ba O Ba Sn Ba Ba O Ba Sn Ba Ba O", "substrate_atoms": 20, "positions_from_the_learned_potential_A": [[1.94, 1.94, 6.75], [1.94, 3.88, 7.7], [-0.0, 5.83, 7.7], [3.88, 3.88, 8.92], [1.94, 1.94, 10.97], [0.0, 0.02, 13.15], [-0.0, 5.84, 14.24], [1.95, 3.89, 14.22], [1.94, 1.96, 15.34], [3.75, 3.93, 17.66], [-1.94, 1.94, 6.75], [-1.94, 3.88, 7.7], [-0.0, 1.94, 7.7], [-0.0, 3.88, 8.92], [1.94, 5.82, 10.97], [-0.01, 3.9, 13.17], [-0.0, 1.95, 14.23], [-1.95, 3.9, 14.25], [-1.94, 1.95, 15.34], [0.06, 3.89, 17.54], [-0.43, 3.99, 34.21], [3.46, 3.99, 33.74], [1.52, 2.06, 31.37], [1.52, 5.93, 31.36], [-0.43, 4.0, 31.51], [-0.43, 3.99, 28.68], [3.46, 3.99, 28.68], [1.51, 2.05, 25.98], [1.52, 5.93, 25.98], [-0.43, 3.99, 25.98], [-0.34, 3.97, 23.25], [3.46, 3.97, 23.24], [1.67, 2.01, 20.35], [1.69, 5.93, 20.29], [-0.69, 3.97, 20.86]], "relaxed_positions_A": [[1.94, 1.94, 6.75], [1.94, 3.88, 7.7], [-0.0, 5.83, 7.7], [3.88, 3.88, 8.92], [1.94, 1.94, 10.97], [-0.0, 0.01, 13.14], [-0.0, 5.84, 14.27], [1.94, 3.89, 14.27], [1.94, 1.96, 15.4], [3.75, 3.92, 17.76], [-1.94, 1.94, 6.75], [-1.94, 3.88, 7.7], [-0.0, 1.94, 7.7], [-0.0, 3.88, 8.92], [1.94, 5.82, 10.97], [-0.01, 3.89, 13.16], [-0.0, 1.94, 14.27], [-1.95, 3.89, 14.28], [-1.94, 1.95, 15.4], [0.03, 3.9, 17.64], [-0.41, 3.95, 34.33], [3.47, 3.96, 33.86], [1.54, 2.02, 31.49], [1.53, 5.9, 31.48], [-0.41, 3.96, 31.63], [-0.41, 3.95, 28.81], [3.47, 3.95, 28.81], [1.53, 2.01, 26.1], [1.53, 5.89, 26.1], [-0.41, 3.95, 26.1], [-0.34, 3.95, 23.35], [3.49, 3.95, 23.39], [1.7, 1.99, 20.41], [1.71, 5.9, 20.4], [-0.66, 3.95, 20.98]], "largest_force_eV_per_A": 0.019}, "notes_on_the_results": {"warnings": ["Ba₃SnO has few states at its Fermi level, which its faces, strain or doping can therefore move, and it's calculated without spin–orbit coupling."]}, "run_times": ["structure search with the learned potential PET-MAD and D3 (35 atoms): 105 s on 16 vCPUs (AMD EPYC).", "r²SCAN+rVV10 relaxation of a slab in our DFT code, 7 runs (15 to 35 atoms): 88 to 592 s each on 16 vCPUs (AMD EPYC, Intel Xeon).", "r²SCAN+rVV10 single point of a slab in our DFT code, 7 runs (15 to 35 atoms): 152 to 1,782 s each on 16 vCPUs (Intel Xeon)."]}